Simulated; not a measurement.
{"formula": "V2RhPt9", "space_group": "P4/mmm", "property": "magnetocrystalline anisotropy and orbital moments", "method": {"name": "r²SCAN with spin–orbit coupling, in the projected form, by second variation, summed by tetrahedra", "program": "dft", "known_error": "On 20 ferromagnetic metals in our tests, given their measured structures and orders, it had the measured easy direction for 16 and the anisotropy constant within a factor of two for 10, but another order can reverse its sign. r²SCAN has no unique form for spins that can tilt. On 60 random magnets with small cells, in the DFT code but with smearing, older PAW data and coarser k-meshes, the spin–orbit part in its multicollinear form, which we trust less, differed from the projected form's by a median of 21%, and had the other sign for 6. In the projected form, second variation came within 10% of self-consistent runs for 56 of the 58 of those that had both."}, "notes": ["With so heavy an element, second variation can be a third off a self-consistent result.", "The anisotropy is for 0 K, and includes the dipolar energy. We haven't tested the orbital moments against measurements.", "An element's sites are numbered as they come in the structure.", "The remaining notes are on the crystal's structure and ground state.", "r²SCAN can give a metal moments that are too large, or that the real one lacks, and can choose the wrong order."], "caution": "The crystal's structure or ground state is in some doubt; see the notes after the results.", "structure": {"cell": {"a": 3.895, "c": 11.718}, "sites": [["V", "2g", 0, 0, 0.3291], ["Rh", "1a", 0, 0, 0], ["Pt", "1c", 0.5, 0.5, 0], ["Pt", "2e", 0, 0.5, 0.5], ["Pt", "2h", 0.5, 0.5, 0.3354], ["Pt", "4i", 0, 0.5, 0.1711]], "relaxed_in": "r²SCAN", "starting_structure": "a calculated one from the Alexandria database"}, "values": {"anisotropy_constant_MJ_per_m3": -1.22, "anisotropy_energy_meV_per_magnetic_atom": -0.68, "easy_plane_at_right_angles_to": "c", "direction_is_clear_of_the_k_point_error": true, "spin_magnetisation_T": 0.11, "orbital_moments_μB": {"spins along c": {"V": 0.035, "Rh": -0.02, "Pt1": 0.033, "Pt2": 0.047, "Pt3": 0.047, "Pt4": 0.051}, "spins along a": {"V": 0.041, "Rh": 0.01, "Pt1": 0.042, "Pt2": 0.039, "Pt3": 0.05, "Pt4": 0.045}}}, "ground_state": {"method": "r²SCAN", "program": "dft", "energy_above_hull_meV_per_atom": 32, "magnetic_order": "ferromagnetic", "kind_of_order_is_decided_in_this_method": false}, "notes_on_the_results": {"notes": ["Spin–orbit coupling is added to the collinear state by second variation. In r²SCAN the spin moments within atomic spheres are V 1.51, Rh −0.39, Pt1 −0.14, Pt2 −0.11, Pt3 −0.13, Pt4 −0.16 μB. The magnetic atoms are taken to be those of V.", "The spins lie in the plane at right angles to c. Along c they cost 0.68 meV per magnetic atom more, so K = −1.22 MJ/m³, to within about 0.14 from the k-points and how they are summed.", "In meV per magnetic atom, the energy along a less that along c is made of −0.51 from spin–orbit coupling in second variation with smearing, −0.16 from removing the smearing and −0.01 from the dipolar fields between the atoms (without a sample's shape). Half the change in each element's spin–orbit energy is V −0.11, Rh +0.39, Pt −0.42. That splits what two elements cause together equally between them, and would add up to the first part if second order were exact. Here the shares add up to −0.14, which is far from it, so they are at best a rough guide to which element causes the anisotropy.", "Orbital moments are means over a site's atoms, projected on orthogonalised (Löwdin) atomic orbitals, in second variation, and positive where parallel to the atom's spin.", "The anisotropy field 2|K|/M would be 27.9 T, but no field, magnetic hardness or energy product is given as a value where μ₀M is under 0.2 T.", "The dipolar part is summed over the spin density of the run without spin–orbit coupling. It leaves out each atom's field on itself, taking an atom to be all the points that lie nearest to it.", "In its projected form, r²SCAN sees the spin density only along the direction that is being tested, so a tilt of the spins away from that direction has no exchange field.", "By the DFT code's own check, second variation's spin–orbit part may be off even in sign, through terms of higher order in the coupling or too coarse a k-mesh.", "The finest k-mesh has 5,400 points. The directions' energies are summed on it by tetrahedra, which have no smearing but converge more slowly with the k-mesh. The density, the spin and orbital moments and the elements' shares have a Gaussian smearing of 0.1 eV. The PAW data and the cutoff, of 627 eV, are the defaults of the DFT code.", "The remaining notes are on the crystal's structure and ground state.", "The magnetic order is undecided, since the lowest states are too close to rank with confidence."]}, "run_times": {"this_property": ["r²SCAN single point (12 atoms, 200 k-points, spin-polarised): 50 s on 4 vCPUs (Intel Xeon).", "NumPy and SciPy, dipolar sum over the spin density: 10 s on 4 vCPUs (Intel Xeon).", "r²SCAN single point with force-theorem magnetic anisotropy, continued from the converged state, 2 runs (12 atoms, 200 k-points, spin-polarised): 6.5 min (1,600-point k-mesh for the non-self-consistent bands) and 15 min (5,400-point k-mesh for the non-self-consistent bands) on 4 vCPUs (Intel Xeon).", "Together these used 89 vCPU-minutes."]}}